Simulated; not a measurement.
{"reaction": "WOCl4 → WCl4 + O", "what": "Loss of O from tetrachlorooxotungsten as an atom, in the gas", "about": "Each species is calculated as one uncharged molecule in vacuum, in its lowest form found, whatever its form in a real solid, liquid or vapour. Molecules are chosen to fill series, and some have never been made.", "series": ["Loss of O from W(O)Z4 as an atom, in the gas"], "method": {"program": "The DFT code, in Gaussian basis sets, with all electrons and scalar relativity (X2C).", "structures": "Shapes, conformers and spins were searched with the learned potential OrbMol-v2. The lowest few of each spin were then relaxed in PBE0-D3(BJ), which also gave the harmonic vibrations. That used x2c-TZVPPall on C and H, and the energies' basis on other atoms.", "energies": "Single points on those structures, each with a search for lower electronic states, in x2c-TZVPPall (quadruple zeta from K on) with added diffuse functions, and with no counterpoise correction. Open shells are unrestricted, and so is a singlet where that lowers it. Each species has the spin that is lowest in ωB97M-V, which is the main method. ωB97M(2) is a double hybrid. Its second-order term can fail badly for a partly filled d shell, above all in the first row.", "CCSD(T)": "On restricted Hartree–Fock orbitals, in x2c-TZVPPall, plus MP2's change on going to x2c-QZVPPall with added diffuse functions. Hf to Hg instead have cc-pwCVTZ-PP and cc-pwCVQZ-PP, with core potentials. The valence is correlated, with any shells just under it, and the rest is frozen. It isn't extrapolated to a complete basis.", "thermal_terms": "An ideal gas at 1 bar, of rigid rotors with PBE0-D3(BJ)'s unscaled harmonic vibrations. The entropy of modes under about 100 cm⁻¹ is damped by Grimme's formula. Only one conformer counts, so entropies and free energies of floppy molecules are rough. All the methods share these terms, and the spin–orbit shift.", "charges_and_bond_orders": "Intrinsic charges and spin populations come from the DFT code's own form of intrinsic atomic orbitals, and bond orders are Wiberg–Mayer indices in similar orbitals.", "spin_orbit_coupling": "Its shift is that of self-consistent two-component PBE0, in a triple-zeta basis with spin–orbit core potentials on heavy atoms. A light degenerate radical has its first-order lowering instead, and a free F, Cl or Br atom has its hydride's shift plus that lowering (an atom's from the DFT code's built-in PBE atom)."}, "check_against_measurements": "This reaction counts as unchecked, as the check had too few cases like it. On 30 measured transition metals' bond enthalpies (nearly all to F, Cl or methyl, and none of them to Zr or Hf), ωB97M-V is off by a mean of 18 kJ/mol (4.8%), and passes the marks that were set beforehand.", "check_of_the_search": "Of 139 random reactions that were searched again, with 2.5 times the effort and other random starts, 0 of 263 species and 2 of 32 saddles came out over 4 kJ/mol lower. The largest fall in a barrier was 41 kJ/mol (13%). The reaction enthalpies moved by a mean of 0.1 kJ/mol (0.04%). That leaves out 1 whose repeat hadn't ended.", "doubts": ["Some of these results are doubtful; see the notes after them."], "products_less_reactants": {"enthalpy_at_298_K_kJ_per_mol": {"ωB97M-V": 558.9, "PBE0-D3(BJ)": 569.1, "r²SCAN-D4": 610.4, "ωB97M(2)": 608.0, "CCSD(T)": 593.8}, "agreement": "The 5 values agree on its sign. They span 52 kJ/mol, or 9% of ωB97M-V's.", "its_parts_kJ_per_mol": {"ωB97M-V electronic energy": 569.7, "spin–orbit shift": -5.3, "PBE0-D3(BJ) zero-point energy": -10.8, "heating to 298 K": 5.3}, "PBE0-D3(BJ)_entropy_at_298_K_J_per_mol_K": 157, "ωB97M-V_Gibbs_energy_at_1_bar_kJ_per_mol": {"298 K": 512, "500 K": 482, "700 K": 453}, "D3(BJ)_dispersion's_part_of_PBE0's_value_kJ_per_mol": 5.5}, "the_broken_bond_in_PBE0-D3(BJ)": {"ligand": "O", "distances_Å": {"W–O": 1.662}, "bond_order": 1.98, "relaxed_force_constant_N_per_m": 1019, "ligand's_intrinsic_charge_e": -0.4, "ligand's_Bader_charge_e": -0.75, "electronic_energy_to_part_the_unrelaxed_fragments_kJ_per_mol": 743, "their_relaxation_afterwards_kJ_per_mol": {"the rest": -163, "the ligand": 0}}, "ceilings_on_the_rate": {"method": "A rough ceiling, as no path was searched: the equilibrium constant, times the rate at which the two products would rejoin if every collision of hard spheres 5 Å across did so, and at most kT/h. A barrier to rejoining, a change of spin or the need to line up makes the real rate lower, perhaps by powers of ten. It's the forward rate alone, in the high-pressure limit, so a small molecule at a reactor's pressure can be far slower, and a surface far faster. The rates aren't checked against measurements, and an error of 10 kJ/mol changes one 8-fold at 300 °C. The methods share their entropies, whose error can be tenfold too, and isn't in the spread.", "200 °C": {"log10_of_the_rate_per_s": {"ωB97M-V": -43.7, "PBE0-D3(BJ)": -44.8, "r²SCAN-D4": -49.4, "ωB97M(2)": -49.1, "CCSD(T)": -47.5}, "spread_across_methods_in_powers_of_ten": 5.7, "in_ωB97M-V": {"set_by": "the products' parting", "ΔH_kJ_per_mol": 560, "log10_of_the_prefactor_of_exp(−ΔH/RT)_per_s": 18.1}}, "300 °C": {"log10_of_the_rate_per_s": {"ωB97M-V": -33.0, "PBE0-D3(BJ)": -34.0, "r²SCAN-D4": -37.7, "ωB97M(2)": -37.5, "CCSD(T)": -36.2}, "spread_across_methods_in_powers_of_ten": 4.7, "in_ωB97M-V": {"set_by": "the products' parting", "ΔH_kJ_per_mol": 560, "log10_of_the_prefactor_of_exp(−ΔH/RT)_per_s": 18.0}}, "400 °C": {"log10_of_the_rate_per_s": {"ωB97M-V": -25.6, "PBE0-D3(BJ)": -26.3, "r²SCAN-D4": -29.6, "ωB97M(2)": -29.4, "CCSD(T)": -28.3}, "spread_across_methods_in_powers_of_ten": 4.0, "in_ωB97M-V": {"set_by": "the products' parting", "ΔH_kJ_per_mol": 560, "log10_of_the_prefactor_of_exp(−ΔH/RT)_per_s": 17.9}}}, "species": [{"species": "WOCl4", "name": "tetrachlorooxotungsten", "formula": "Cl4OW", "spin": "singlet", "starts_relaxed": {"by the learned potential": 16, "by DFT, until clearly higher": 3}, "in_PBE0-D3(BJ)": {"bonds_to_the_centre": [{"ligand": "O", "count": 1, "distances_Å": {"W–O": 1.662}, "bond_order": 1.98, "relaxed_force_constant_N_per_m": 1019, "ligand's_intrinsic_charge_e": -0.4}, {"ligand": "Cl", "count": 4, "distances_Å": {"W–Cl": 2.281}, "bond_order": 0.89, "relaxed_force_constant_N_per_m": 235, "ligand's_intrinsic_charge_e": -0.28}], "angles_degrees": {"Cl–W–Cl": [87, 152], "Cl–W–O": [104]}, "centre's_charge_e": {"intrinsic": 1.54, "Bader": 2.67}, "dipole_moment_D": 0.58, "highest_filled_level_eV": -8.94, "orbital_gap_eV": 4.01, "zero_point_energy_kJ_per_mol": 23.2, "entropy_at_298_K_J_per_mol_K": 383, "strongest_harmonic_infrared_bands_[cm⁻¹,km/mol]": [[154, 31], [264, 3], [391, 299], [411, 6], [1092, 89]], "atoms_Å": "W 0.000 0.000 0.000; O -0.677 -0.722 1.335; Cl -1.793 0.533 -1.306; Cl 0.365 -1.734 -1.436; Cl 2.242 -0.050 0.422; Cl 0.086 2.213 0.551"}}, {"species": "WCl4", "name": "tungsten tetrachloride", "formula": "Cl4W", "spin": "triplet", "⟨S²⟩_in_ωB97M-V": 2.008, "spins_tried": ["singlet", "triplet"], "electronic_energies_of_other_low_spins_over_this_one_kJ_per_mol": {"broken-symmetry singlet (a mixture of spins, with ⟨S²⟩ = 1.00 in ωB97M-V)": {"ωB97M-V": 29.8, "PBE0-D3(BJ)": 31.6, "r²SCAN-D4": 35.5, "ωB97M(2)": 29.0}}, "starts_relaxed": {"by the learned potential": 22, "by DFT, until clearly higher": 11}, "in_PBE0-D3(BJ)": {"bonds_to_the_centre": [{"ligand": "Cl", "count": 4, "distances_Å": {"W–Cl": 2.237}, "bond_order": 1.03, "relaxed_force_constant_N_per_m": 295, "ligand's_intrinsic_charge_e": -0.28}], "angles_degrees": {"Cl–W–Cl": [109, 110]}, "centre's_charge_e": {"intrinsic": 1.14, "Bader": 1.99}, "centre's_intrinsic_spin_population": 1.68, "dipole_moment_D": 0.01, "highest_filled_level_eV": -6.56, "orbital_gap_eV": 3.63, "zero_point_energy_kJ_per_mol": 12.4, "entropy_at_298_K_J_per_mol_K": 379, "strongest_harmonic_infrared_bands_[cm⁻¹,km/mol]": [[413, 230]], "atoms_Å": "W 0.000 0.000 0.000; Cl 0.535 -2.168 0.118; Cl 0.093 0.672 -2.131; Cl 1.447 1.191 1.221; Cl -2.070 0.304 0.791"}}, {"species": "O", "name": "oxygen atom", "formula": "O", "smiles": "[O]", "spin": "triplet", "⟨S²⟩_in_ωB97M-V": 2.004}], "notes_on_the_results": {"doubts": ["ωB97M-V's reaction energy is 35 kJ/mol below CCSD(T)'s 605 (both electronic), so the main value is unsure."]}, "run_times": ["search over shapes, conformers and spins, with the learned potential OrbMol-v2, 2 runs (5 to 6 atoms): 17 to 18 s each on 4 vCPUs (AMD EPYC).", "PBE0-D3(BJ) relaxations and vibrations, in the DFT code, 3 runs (1 to 6 atoms): 5 to 3,323 s each on 4 vCPUs (AMD EPYC, Intel Xeon).", "single points in four functionals, with PBE0's charges and bond orders, in the DFT code, 4 runs (1 to 6 atoms): 4 to 227 s each on 4 vCPUs (AMD EPYC).", "PBE0 single points without and with spin–orbit coupling, in the DFT code, 3 runs (1 to 6 atoms): 5 to 57 s each on 4 vCPUs (AMD EPYC).", "CCSD(T) in a triple-zeta basis, and MP2 in a quadruple-zeta one, in the DFT code, 2 runs (5 to 6 atoms): 43 to 206 s each on 16 vCPUs (AMD EPYC).", "CCSD(T) in a triple-zeta basis, and MP2 in a quadruple-zeta one, in the DFT code (1 atoms): 4 s on 4 vCPUs (AMD EPYC).", "PBE0-D3(BJ) single points of the two unrelaxed fragments, in the DFT code (5 atoms): 22 s on 4 vCPUs (AMD EPYC)."]}